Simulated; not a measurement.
{"property": "adsorption energy", "adsorbate": "TaF5", "adsorbate_name": "tantalum pentafluoride", "adsorbate_formula": "F5Ta", "surface": "amorphous SiO₂ with 4.1 OH per nm²", "series": ["Adsorption of compounds of Ta on amorphous SiO₂ with 4.1 OH per nm², changing the ligands", "Adsorption of TaF5 on hydroxylated amorphous oxides, changing the oxide", "Adsorption of TaF5 on hydroxylated SiO₂, changing its form and face", "Adsorption of TaF5 on the metals, nitrides and oxides that meet in selective deposition, changing the surface"], "definition": "The energy of the slab with one adsorbate, less those of the relaxed clean slab and the free adsorbate, so that a negative one means binding. It has no zero-point, thermal or spin–orbit term.", "method": "Plane-wave PAW DFT, with a dipole correction and Gaussian smearing of 0.01 eV, extrapolated to none. r²SCAN+rVV10 relaxed the slabs at a cutoff of 570 eV with the Γ point. rev-vdW-DF2, RPBE-D3, HSE06-D3 and ωB97M-V are self-consistent single points on those structures, at 510 eV (570 for ωB97M-V). D3 is the dftd3 library's, with zero damping for RPBE and Becke–Johnson damping for HSE06. The free adsorbate is in a box, at Γ. The DFT code's cutoffs are the middle of a smooth edge, and its single points have its search for lower electronic states. The slab's runs have no spin, and that with the adsorbate was tested for a magnetic state.", "slab": "The slab was cut from a glass that the learned potential PET-MAD-S 1.6 quenched from the melt, and that r²SCAN+rVV10 relaxed to zero stress. Its lower part is held, and the cut bonds there are capped with H or OH. That potential chose which silanols to condense, and annealed the top, and r²SCAN+rVV10 then chose among several forms. Its cell has 60 O, 29 Si and 12 H, and one adsorbate on one side, which is 0.69 per nm².", "search": "The learned potential PET-MAD with D3 and another learned potential proposed poses from 208 starts and 48 further moves. DFT took a few steps in 10 trials, and went on to relax 6. The search was for the whole molecule, and didn't look for its reactions, whose products may lie much lower. Starts were put in contact, so a barrier may lie between the gas and a structure here.", "known_errors": "Against 14 measured energies of small molecules on hydroxylated silica, r²SCAN+rVV10 failed our check. It missed them by 0.51 eV on average (95% of their mean), mostly binding too strongly, and changes between like cases by 0.30 eV (326%). The other methods' errors in the energies were 83% in rev-vdW-DF2, 78% in RPBE-D3, 101% in HSE06-D3 and 93% in ωB97M-V. All but one of those cases set a powder against the best site of a small patch of glass, which has deep hollows and strained Si. They leave out additions across a Si–O bond, by a rule made after the first results. On quartz, the one crystal, r²SCAN+rVV10's error was 5%. None of those adsorbates had F or Ta. In 76 adsorptions of molecules on silicon and, less often, its oxide and nitride, mostly weak ones, the mean differences from our values corrected to CCSD(T) were 8% (0.05 eV) for r²SCAN+rVV10, 10% for rev-vdW-DF2, 12% for ωB97M-V, 15% for RPBE-D3 and 17% for HSE06-D3. In 70 random cases, two searches that were at least as thorough as this one differed by over 0.05 eV in five (by up to 1.2 eV, or about 50%), and in a sixth only one of them found a minimum with the molecule whole. So a lower structure is missed in a few per cent or more. In 25 cases, 1.3 to 2 times the area moved the energy by 0.02 eV on average (1%), and 0.19 at most. In 27 cases on nine crystalline faces, a slab half as thick again moved it by 0.01 eV on average (1%) and 0.08 at most, but on rutile TiO₂(110) the thickness moved it by up to 0.3 eV (12%). ", "notes": ["This is one patch of 1.5 nm² of one glass, whose sites differ from each other and from other patches'. It has strained small rings, and hollows about 5 Å deep.", "The energies count from a single molecule, but its vapour can be largely dimers or larger clusters, from which it would bind less strongly.", "The energies here count from a higher, metastable form."], "adsorption_energy_eV": {"r²SCAN+rVV10": -1.42, "rev-vdW-DF2": -1.18, "RPBE-D3": -0.99, "HSE06-D3": -1.34, "ωB97M-V": -1.38}, "agreement": "The 5 functionals agree on the sign. They span 0.43 eV, or 30% of r²SCAN+rVV10's value.", "log10_of_the_desorption_rate_per_s": {"about": "Only an estimate, which takes the binding energy for the barrier. Its prefactor of 1e16 per second is assumed, and could be off by two or three powers of ten. Each 0.1 eV of error in the energy is about another, and r²SCAN+rVV10 mostly binds too strongly, so the true rate is probably higher, and may lie outside the range. A reaction may come first.", "150 °C": {"r²SCAN+rVV10": -1, "range_over_the_functionals": [-1, 4]}, "300 °C": {"r²SCAN+rVV10": 4, "range_over_the_functionals": [4, 7]}}, "in_r²SCAN+rVV10": {"geometry": {"about": "A bond here is a distance within 0.4 Å of the sum of two covalent radii, or 0.3 Å with H.", "binding": "Its Ta is bonded to 1 O of the surface. It accepts 2 hydrogen bonds.", "bonds_to_the_surface": {"adsorbate Ta (which had bonds to 5 F) to surface O (which had bonds to 1 H and 1 Si)": {"ang": [2.19], "bond_index_ICOBI": [0.36]}}, "hydrogen_bonds_ang": [{"surface O–H···F": 1.8}, {"surface O–H···F": 1.88}], "height_of_its_lowest_F_over_the_outermost_O_ang": 1.47, "its_most_changed_bonds_free_and_adsorbed_ang": {"Ta–F": [[1.842, 1.92], [1.877, 1.902], [1.842, 1.865], [1.877, 1.873]]}, "largest_move_in_the_slab_but_for_H_ang": {"O": 0.29}, "shortest_distance_to_its_periodic_images_ang": 8.46}, "parts_of_the_energy_eV": {"straining_the_slab": 0.35, "straining_the_adsorbate": 0.51, "joining_the_two_in_those_shapes": -2.28}, "rVV10's_term_within_the_whole_eV": -0.2, "bader_charges_e": {"net_on_the_adsorbate's_atoms": -0.09, "at_its_closest_bonds_before_and_after": {"adsorbate Ta (which had bonds to 5 F)": [3.2, 3.25], "surface O (which had bonds to 1 H and 1 Si)": [-1.49, -1.49]}}, "dipole_of_the_free_adsorbate_debye": 0.01, "shift_of_the_vacuum_level_on_adsorption_eV": 0.42, "vibrations": {"about": "Harmonic and unscaled. The slab is fixed but for atoms bonded to the adsorbate (unless 6.5 or more times as heavy as their partner), so some modes are partly the slab's. The zero-point change is with all of it fixed. The adsorbed list has only modes with over 12% of their kinetic energy on the adsorbate, so it may lack the Ta–O stretching against the surface, in which mostly the slab's lighter atom moves. Modes against the surface are rough, and those under 100 cm⁻¹ aren't listed.", "free_per_cm": [738, 713, 711, 660, 649, 280, 279, 237, 204, 203, 104, 102], "adsorbed_per_cm": [753, 698, 683, 653, 612, 574, 286, 245, 237, 225, 198, 195, 139, 115], "change_of_zero_point_energy_on_adsorption_eV": 0.02}, "other_relaxed_structures": [{"binding": "Its Ta is bonded to 2 O of the surface. It accepts 1 hydrogen bond.", "closest_bonds": ["adsorbate Ta (which had bonds to 5 F) to surface O (which had bonds to 1 H and 1 Si), 2.31 Å", "adsorbate Ta (which had bonds to 5 F) to surface O (which had bonds to 1 H and 1 Si), 2.36 Å"], "energy_from_the_same_zero_eV": -1.1}, {"binding": "It has become F5HOTa (with OH from the slab, bonded to the surface's Si). Within the slab 1 Si–O bond opened.", "energy_from_the_same_zero_eV": -1.12}], "structure": {"about": "In Å, from the slab's nearest atom, with z along the outward normal.", "cell_ang": [[12.048, 0.0, 0.0], [-0.184, 12.041, 0.0], [0.0, 0.0, 32.0]], "adsorbate": ["Ta -2.93 1.08 1.66", "F -4.75 1.31 2.00", "F -2.69 2.96 1.63", "F -2.47 0.73 3.40", "F -3.20 -0.67 1.03", "F -1.11 0.96 1.05"], "nearest_atoms_of_the_slab": ["H 0.00 0.00 0.00", "H -2.56 4.00 0.07", "O -3.40 1.50 -0.45", "H -3.25 2.48 -0.71", "O -2.80 3.87 -0.86", "O 0.34 -0.56 -0.71", "O -2.12 -0.43 -1.75", "Si -3.45 0.49 -1.74", "O -4.67 -0.54 -1.61", "H -2.65 -2.73 -1.76", "Si -0.54 -0.67 -2.05", "O -3.56 -3.02 -1.62", "H 1.13 3.64 -0.25", "O 0.32 3.97 -0.64", "Si -4.76 -2.06 -2.14"]}}, "orbital_levels_from_the_vacuum_eV": {"about": "A thin slab's edges differ from a thick crystal's, and may be those of either face. An empty level within 1.2 eV of the vacuum is left out.", "r²SCAN+rVV10": {"clean_slab_over_the_whole_zone": {"highest_filled": -8.15, "lowest_empty": -1.94}, "free_adsorbate": {"highest_filled": -10.66, "lowest_empty": -3.19}, "with_the_adsorbate_on_the_mesh": {"highest_filled": -8.72, "lowest_empty": -3.19, "shares_of_those_on_the_adsorbate": [0.0, 0.95]}}, "HSE06": {"clean_slab_over_the_whole_zone": {"highest_filled": -9.09, "lowest_empty": -1.75}, "free_adsorbate": {"highest_filled": -11.84, "lowest_empty": -2.84}, "with_the_adsorbate_on_the_mesh": {"highest_filled": -9.67, "lowest_empty": -2.82, "shares_of_those_on_the_adsorbate": [0.0, 0.95]}}}, "runs_below": "They are those on the slab with its adsorbate, and any that ran out of memory. The references' had like inputs, and are left out with their warnings. The first steps were stopped after six on purpose, which the DFT code can call a failure.", "run_times": ["relaxations with a learned potential, and not DFT (107 atoms): 49 s on one shared H100.", "search for poses with the learned potential PET-MAD-S 1.6.0 and D3 (107 atoms): 963 s on 16 vCPUs (AMD EPYC).", "r²SCAN+rVV10 first steps from several poses in the DFT code, 3 runs (107 atoms): 194 to 371 s each on 8 vCPUs (AMD EPYC, Intel Xeon).", "r²SCAN+rVV10 relaxation, 6 runs (107 atoms): 32 to 206 s each on 8 vCPUs (AMD EPYC, Intel Xeon).", "r²SCAN+rVV10 forces at displaced structures, for vibrations, in the DFT code (107 atoms): 1,608 s on 8 vCPUs (AMD EPYC).", "run in the DFT code that needed more memory: 118 s on 8 vCPUs (AMD EPYC).", "r²SCAN+rVV10 single point (107 atoms): 136 s on 16 vCPUs (AMD EPYC).", "r²SCAN+rVV10 single point, 3 runs (107 atoms): 203 to 224 s each on 8 vCPUs (AMD EPYC, Intel Xeon).", "rev-vdW-DF2 and RPBE single points (107 atoms): 32 s on 8 vCPUs (AMD EPYC).", "HSE06 single point (107 atoms): 13 s on one H200.", "ωB97M-V single point (107 atoms): 21 s on one H200."]}